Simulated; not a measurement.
{"formula": "LaCuTa2O7Cl", "space_group": "P4/mmm", "property": "infrared spectrum", "method": {"name": "r²SCAN, from the harmonic vibrations at Γ and the Born charges, with those charges from Berry phases, and with the electronic permittivity in HSE06", "program": "dft", "known_error": "In our tests of r²SCAN on 200 measured infrared and Raman lines of 41 crystals, half of the frequencies were within 1.6% and nine in ten within 7%, soft ones worst, but no intensity was compared with a measurement; none of those tests was on a magnet."}, "notes": ["In our tests HSE06's electronic permittivity was 5% below the measured one in MnO, and 7 to 25% below PBEsol+U's in four oxides.", "By symmetry, the optical modes are 3A1g + B1g + 4Eg, seen in Raman spectra alone; 6A2u + 7Eu, seen in infrared spectra alone; and B2u, seen in neither.", "Only a few kinds of bond are examined in naming a mode's motion, so it may also stretch others.", "The magnetic order has less symmetry than the atoms, and the modes are averaged over its domains, so any splitting that it causes is left out.", "The lines are at their harmonic, transverse frequencies, and a negative one is imaginary. Stability away from Γ wasn't calculated. Intensities are areas, averaged over directions and for a mole of the formula as it's written. A relative one has the largest as 100, and is null where symmetry forbids the line. Brackets give the direction of the field that is absorbed. Only the main shares of the kinetic energy are given.", "The values leave out spin–orbit coupling.", "The remaining notes are on the crystal's structure and ground state.", "r²SCAN can choose the wrong magnetic order, or give one to a crystal that really has none."], "caution": "Some of these results are doubtful; see the notes after them.", "structure": {"cell": {"a": 3.868, "c": 11.735}, "sites": [["La", "1a", 0, 0, 0], ["Cu", "1d", 0.5, 0.5, 0.5], ["Ta", "2h", 0.5, 0.5, 0.1931], ["O", "1c", 0.5, 0.5, 0], ["O", "2h", 0.5, 0.5, 0.3449], ["O", "4i", 0, 0.5, 0.1559], ["Cl", "1b", 0, 0, 0.5]], "relaxed_in": "r²SCAN", "starting_structure": "a calculated one from the Materials Project"}, "values": {"infrared_active_lines": 13, "strongest_line_cm-1": null, "as_calculated_for_the_unstable_structure": {"strongest_line_cm-1": 203, "its_intensity_km_per_mol": 3908, "total_intensity_km_per_mol": 14185, "highest_polar_longitudinal_frequency_cm-1": 1056, "lines": [{"frequency_cm-1": -86, "symmetry": "Eu (⊥ c)", "relative_intensity": 11, "raman_active": false, "kinetic_energy": "Cl 51%, Cu 49%"}, {"frequency_cm-1": 69, "symmetry": "Eu (⊥ c)", "relative_intensity": 5, "raman_active": false, "kinetic_energy": "La 33%, Cl 30%, Cu 29%"}, {"frequency_cm-1": 87, "symmetry": "Eg", "relative_intensity": null, "raman_active": true, "kinetic_energy": "Ta 90%"}, {"frequency_cm-1": 92, "symmetry": "Eu (⊥ c)", "relative_intensity": 8, "raman_active": false, "kinetic_energy": "La 46%, Ta 26%"}, {"frequency_cm-1": 114, "symmetry": "A2u (∥ c)", "relative_intensity": 0, "raman_active": false, "kinetic_energy": "Cl 92%"}, {"frequency_cm-1": 161, "symmetry": "A1g", "relative_intensity": null, "raman_active": true, "kinetic_energy": "Ta 86%"}, {"frequency_cm-1": 167, "symmetry": "A2u (∥ c)", "relative_intensity": 0, "raman_active": false, "kinetic_energy": "La 67%, Ta 22%"}, {"frequency_cm-1": 203, "symmetry": "Eu (⊥ c)", "relative_intensity": 100, "raman_active": false, "kinetic_energy": "O 86%"}, {"frequency_cm-1": 223, "symmetry": "Eg", "relative_intensity": null, "raman_active": true, "kinetic_energy": "O 98%"}, {"frequency_cm-1": 246, "symmetry": "Eg", "relative_intensity": null, "raman_active": true, "kinetic_energy": "O 94%"}, {"frequency_cm-1": 265, "symmetry": "Eu (⊥ c)", "relative_intensity": 31, "raman_active": false, "kinetic_energy": "O 92%"}, {"frequency_cm-1": 292, "symmetry": "Eu (⊥ c)", "relative_intensity": 2, "raman_active": false, "kinetic_energy": "O 92%"}, {"frequency_cm-1": 302, "symmetry": "B2u", "relative_intensity": null, "raman_active": false, "kinetic_energy": "O 100%"}, {"frequency_cm-1": 329, "symmetry": "B1g", "relative_intensity": null, "raman_active": true, "kinetic_energy": "O 100%"}, {"frequency_cm-1": 334, "symmetry": "A2u (∥ c)", "relative_intensity": 9, "raman_active": false, "kinetic_energy": "Cu 71%, O 21%"}, {"frequency_cm-1": 417, "symmetry": "A2u (∥ c)", "relative_intensity": 38, "raman_active": false, "kinetic_energy": "O 67%, Ta 16%"}, {"frequency_cm-1": 475, "symmetry": "A1g", "relative_intensity": null, "raman_active": true, "kinetic_energy": "O 91%"}, {"frequency_cm-1": 519, "symmetry": "A2u (∥ c)", "relative_intensity": 11, "raman_active": false, "kinetic_energy": "O 99%"}, {"frequency_cm-1": 640, "symmetry": "Eg", "relative_intensity": null, "raman_active": true, "kinetic_energy": "O 98%", "motion": "stretches Ta–O"}, {"frequency_cm-1": 650, "symmetry": "Eu (⊥ c)", "relative_intensity": 98, "raman_active": false, "kinetic_energy": "O 99%", "motion": "stretches Ta–O"}, {"frequency_cm-1": 976, "symmetry": "A2u (∥ c)", "relative_intensity": 49, "raman_active": false, "kinetic_energy": "O 94%", "motion": "stretches Ta–O and Cu–O"}, {"frequency_cm-1": 1030, "symmetry": "A1g", "relative_intensity": null, "raman_active": true, "kinetic_energy": "O 95%", "motion": "stretches Ta–O and Cu–O"}]}}, "ground_state": {"method": "r²SCAN", "program": "dft", "energy_above_hull_meV_per_atom": 56, "magnetic_order": "antiferromagnetic"}, "notes_on_the_results": {"notes": ["The second strongest line, at 650 cm⁻¹, is 98% as strong as the strongest, so a small error could make them change places. No line or strength counts as a value, since the structure is unstable.", "The Born charges, as means over directions and each element's atoms, are 4.20 for La, 2.71 for Cu, 6.53 for Ta, −2.63 for O and −1.53 for Cl. A line's dipole needn't follow from the mean Born charges, since their principal values run from −5.09 to −0.89 for O and from −2.03 to −0.52 for Cl.", "An imaginary frequency means that in r²SCAN the crystal would distort along that vibration. Moving the atoms along the vibration at 86i cm⁻¹ would lower the space group to Amm2 or Pmm2, or further, depending on how its components are combined.", "The remaining notes are on the crystal's structure and ground state.", "Without a U, the gap in r²SCAN of a compound with moments on an open d shell can be several times too narrow."]}, "run_times": {"this_property": ["r²SCAN finite-difference Γ-point phonons with their ground state (24 atoms, 60 k-points, spin-polarised): 4.5 min on 16 vCPUs (AMD EPYC).", "r²SCAN single point with Berry-phase polarisation, 21 runs (24 atoms, 250 k-points, spin-polarised): 29 s to 2.1 min each on 16 vCPUs, summing to 26 min.", "HSE06 single point (24 atoms, 24 k-points, spin-polarised): 43 s on 16 vCPUs (AMD EPYC).", "HSE06 DFPT permittivity and Born charges with their ground state (24 atoms, 24 k-points, further k-points of its own for the field's response, spin-polarised): 6.3 min on 32 vCPUs (AMD EPYC).", "Together these used 12 vCPU-hours."]}}